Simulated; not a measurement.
{"material": "amorphous SiO₂/largely crystalline HfO₂ with an oxide layer of 50% Ca and 50% Zr", "family": "dipole layers between amorphous silica and largely crystalline hafnia", "design": {"dopant": "Zr", "codopant": "Ca", "share": 50}, "added_cations_1e14_per_cm2": {"Ca": 3.63, "Zr": 3.63}, "method": "Learned potentials made this structure. NEP89 quenched the two films, and PET-MAD relaxed them, and then, with every mass set to 25 u, melted the middle of the stack at 5000 K, held it at 3200 K for 4.5 ps, cooled it to 1400 K in 9 ps and then to 100 K, and relaxed it. r²SCAN at 500 eV (PAW, Γ point, dipole correction) then relaxed it for up to 12 steps, towards 0.12 eV/Å. Atoms tagged 0 stayed where the potentials put them, and those tagged 2 moved as one body. The undoped stacks' and crystalline oxides' values were calculated beforehand in the DFT code, with the same PAW files. A threshold shift is the vacuum step of a blank, which is the same stack with a layer of HfO₂, less this stack's.", "check_against_measurements": "This method missed its check: for six elements, differences between mean shifts were 0.32 V off, where 0.25 was allowed and predicting no change gives 0.44. That supports a large change's direction, and not its size. The other quantities are unchecked. No measured shift was compared for Ca. No measured shift was compared for Zr.", "limits": "There is no silicon channel, gate metal or fixed charge, and the layer was put at the interface by hand. The potentials have no explicit long-range electrostatics. PET-MAD's energies favour large dipoles more than r²SCAN's do, so it probably exaggerates differences between layers. The slab's free faces can set its gap. The melt's height is fixed by an assumed volume for each oxide, which the added thickness mostly repeats.", "note": "This is one small glass. Its step scatters from glass to glass by 0.6 to 1.2 V, depending on the layer, so only the mean of many is a prediction. A state's shares are as the DFT code divides it among the atoms, and another division would give other shares.", "zero_of_the_shifts": "The blank only adds HfO₂ to HfO₂, which should shift nothing, yet its vacuum step lies 0.26 ± 0.05 V from that of the stack with no layer, for an unknown cause. So the zero of these shifts is unsure by about that much, and those from the blank were mostly more negative than the measured ones.", "threshold_shift_of_all_cells_V": {"mean": -0.482, "standard_error": 0.075, "cells": 127, "mean_from_the_stack_with_no_layer": -0.213}, "r2SCAN": {"vacuum_step_hafnia_less_silica_eV": -0.852, "slab_gap_eV": 4.067, "highest_filled_state_shares": {"Si": 0.04, "O": 0.94, "Hf": 0.0, "Ca": 0.02, "Zr": 0.0}, "lowest_empty_state_shares": {"Si": 0.0, "O": 0.4, "Hf": 0.6, "Ca": 0.0, "Zr": 0.0}, "threshold_shift_V": -0.11, "largest_force_left_eV_per_angstrom": 0.086, "dopants": {"Ca": {"effective_coordination_number": 3.93, "oxygen_bond_angstrom": 2.28, "share_of_its_oxygens_on_Si": 0.6, "share_of_its_oxygens_on_Hf": 0.2}, "Zr": {"effective_coordination_number": 5.13, "oxygen_bond_angstrom": 2.064, "share_of_its_oxygens_on_Si": 0.47, "share_of_its_oxygens_on_Hf": 0.29}}, "Si_O_Si_bridges": 40, "oxygens_on_one_Si": 15, "O_O_bonds": 0}, "structure_from_the_learned_potentials": {"cell_angstrom": [10.5, 10.5, 29.0], "elements": "Si O Si O O Si Si O Si O O O O Si O Si O O O O Si O Si O O Si Si Si O O O O Si O O Si O O O Si O O O Si O Si O O O O O O O Si Si O O O O O O O Si Si Si O Si O O Si O O Hf Hf Hf Hf Hf O O O Hf Hf O Hf Hf O O O O O O Hf O O O O O O Hf Hf O Hf O O O O O O Hf O O O Hf O Hf O Hf Hf O O O O O Hf O Hf O O O O O Hf Hf O Hf Hf O O O O O O O O O O Ca Zr Zr O O O Zr Ca Zr O Ca O O O Ca O O O", "tags": "11110010100100000000010111100001010100101010001010110011000111111111001122212222211122112112121211111212111212122212112122121212122112212111212211111111111111111111", "positions_angstrom": [[7.16, 4.786, 9.136], [2.009, 2.786, 11.521], [2.474, 2.829, 15.508], [2.796, 1.395, 16.183], [0.617, 8.298, 5.772], [5.634, 7.336, 8.453], [5.219, 3.169, 10.838], [6.863, 6.361, 8.902], [8.256, 7.45, 13.499], [8.092, 10.269, 7.848], [0.619, 5.64, 5.908], [4.863, 7.865, 9.743], [3.835, 1.949, 5.282], [0.667, 4.243, 6.738], [4.625, 6.351, 7.627], [8.202, 0.136, 6.254], [4.425, 3.103, 7.523], [7.179, 9.641, 5.442], [0.771, 4.534, 8.336], [8.822, 2.155, 8.483], [4.677, 1.736, 8.362], [5.729, 4.159, 9.706], [8.435, 2.931, 7.116], [2.488, 8.801, 9.719], [4.289, 3.879, 11.914], [2.848, 3.731, 12.663], [2.686, 1.38, 10.936], [1.352, 7.004, 6.368], [7.817, 1.752, 6.131], [5.42, 7.312, 5.28], [9.778, 3.491, 6.416], [1.028, 7.824, 12.33], [3.579, 0.453, 5.925], [9.062, 2.262, 11.99], [2.006, 3.444, 6.305], [3.388, 7.611, 10.393], [9.753, 10.49, 5.774], [1.272, 7.04, 8.002], [3.69, 7.738, 11.953], [5.799, 8.831, 5.847], [3.521, 0.492, 11.886], [2.869, 7.014, 5.82], [9.764, 0.472, 14.637], [7.788, 0.97, 8.897], [6.238, 1.427, 8.686], [0.658, 9.84, 6.27], [8.346, 4.513, 10.099], [2.009, 0.063, 5.715], [0.133, 6.268, 10.311], [0.725, 9.852, 7.879], [7.937, 0.513, 10.405], [9.264, 2.544, 17.775], [3.978, 0.544, 7.503], [3.627, 3.347, 6.128], [10.377, 7.648, 11.259], [1.553, 0.713, 9.966], [5.976, 8.555, 7.44], [4.214, 4.76, 5.529], [7.401, 4.099, 7.639], [10.429, 8.942, 10.226], [2.958, 9.106, 14.514], [4.048, 2.1, 9.903], [7.732, 4.706, 15.029], [1.248, 5.961, 9.177], [7.754, 1.445, 11.769], [2.186, 5.133, 13.013], [1.157, 9.673, 9.447], [8.28, 5.891, 14.034], [4.566, 9.791, 5.364], [4.319, 6.324, 6.024], [7.288, 0.42, 12.927], [2.694, 6.156, 9.92], [6.812, 4.357, 22.188], [9.4, 2.604, 23.286], [4.149, 9.606, 23.279], [2.464, 4.512, 18.263], [9.402, 9.604, 23.284], [8.253, 0.857, 23.712], [5.403, 6.105, 21.703], [2.682, 6.106, 21.899], [1.566, 4.357, 22.19], [4.976, 6.151, 19.635], [0.851, 5.607, 17.828], [0.028, 2.549, 19.532], [9.399, 6.103, 23.286], [5.444, 4.36, 23.663], [8.812, 9.244, 18.39], [1.346, 4.422, 20.08], [0.193, 7.859, 23.652], [6.538, 7.774, 19.939], [6.669, 2.637, 18.148], [1.566, 7.857, 22.182], [4.04, 7.895, 19.891], [8.252, 4.357, 23.714], [4.032, 1.05, 19.367], [0.192, 4.352, 23.66], [8.74, 6.442, 18.698], [1.342, 0.762, 19.988], [4.963, 5.782, 16.328], [2.458, 0.718, 18.033], [0.846, 3.128, 15.504], [6.815, 7.852, 22.184], [8.411, 3.309, 14.585], [2.679, 2.609, 21.902], [6.52, 0.856, 20.079], [4.067, 6.901, 15.03], [6.867, 8.25, 13.458], [0.154, 2.599, 21.704], [5.346, 2.619, 19.665], [7.934, 6.103, 21.892], [5.664, 10.071, 14.992], [5.4, 2.615, 21.703], [6.816, 0.857, 22.184], [2.679, 9.608, 21.891], [10.498, 9.68, 19.469], [5.442, 0.858, 23.651], [7.774, 0.759, 18.345], [4.947, 9.621, 19.54], [8.253, 7.85, 23.712], [9.334, 4.204, 19.763], [7.928, 2.608, 21.898], [3.002, 7.86, 23.709], [3.701, 9.594, 17.713], [4.15, 2.608, 23.289], [0.791, 7.859, 19.944], [1.563, 0.856, 22.185], [0.856, 10.066, 17.67], [3.002, 0.855, 23.71], [6.289, 5.751, 18.065], [0.151, 9.608, 21.699], [5.443, 7.857, 23.655], [7.345, 7.818, 18.124], [7.88, 4.359, 18.39], [3.002, 4.36, 23.72], [4.151, 6.107, 23.288], [10.473, 6.02, 19.584], [5.402, 9.602, 21.696], [6.348, 9.713, 18.107], [3.225, 4.061, 16.351], [4.041, 4.188, 19.564], [0.158, 6.102, 21.705], [1.604, 2.634, 18.213], [0.193, 0.852, 23.658], [7.925, 9.604, 21.902], [3.03, 2.834, 13.989], [7.928, 0.73, 16.329], [4.981, 9.577, 12.75], [7.721, 10.017, 14.614], [2.457, 7.162, 13.639], [6.346, 2.279, 11.491], [6.149, 4.647, 15.213], [9.294, 0.899, 19.724], [4.402, 8.924, 15.896], [0.654, 9.281, 15.309], [9.497, 2.082, 15.67], [6.586, 4.346, 20.114], [0.122, 5.389, 15.687], [3.723, 6.107, 17.941], [8.962, 7.466, 12.019], [8.449, 4.986, 16.484], [10.1, 3.486, 10.627], [9.03, 8.375, 14.638], [6.004, 7.616, 16.531], [1.121, 7.127, 15.053]]}, "structure_after_r2SCAN": {"cell_angstrom": [10.5, 10.5, 29.0], "elements": "Si O Si O O Si Si O Si O O O O Si O Si O O O O Si O Si O O Si Si Si O O O O Si O O Si O O O Si O O O Si O Si O O O O O O O Si Si O O O O O O O Si Si Si O Si O O Si O O Hf Hf Hf Hf Hf O O O Hf Hf O Hf Hf O O O O O O Hf O O O O O O Hf Hf O Hf O O O O O O Hf O O O Hf O Hf O Hf Hf O O O O O Hf O Hf O O O O O Hf Hf O Hf Hf O O O O O O O O O O Ca Zr Zr O O O Zr Ca Zr O Ca O O O Ca O O O", "tags": "11110010100100000000010111100001010100101010001010110011000111111111001122212222211122112112121211111212111212122212112122121212122112212111212211111111111111111111", "positions_angstrom": [[7.139, 4.774, 9.144], [1.963, 2.672, 11.415], [2.179, 2.502, 15.393], [2.387, 1.017, 16.013], [0.617, 8.298, 5.772], [5.634, 7.336, 8.453], [5.209, 3.105, 10.86], [6.863, 6.361, 8.902], [8.134, 7.162, 13.415], [8.092, 10.269, 7.848], [0.619, 5.64, 5.908], [4.841, 7.858, 9.737], [3.835, 1.949, 5.282], [0.667, 4.243, 6.738], [4.625, 6.351, 7.627], [8.202, 0.136, 6.254], [4.425, 3.103, 7.523], [7.179, 9.641, 5.442], [0.771, 4.534, 8.336], [8.822, 2.155, 8.483], [4.677, 1.736, 8.362], [5.718, 4.133, 9.751], [8.435, 2.931, 7.116], [2.432, 8.695, 9.73], [4.24, 3.734, 11.957], [2.75, 3.558, 12.605], [2.674, 1.278, 10.878], [1.352, 7.004, 6.368], [7.817, 1.752, 6.131], [5.42, 7.312, 5.28], [9.778, 3.491, 6.416], [0.939, 7.828, 12.347], [3.579, 0.453, 5.925], [9.044, 2.146, 11.998], [2.006, 3.444, 6.305], [3.371, 7.518, 10.362], [9.753, 10.49, 5.774], [1.272, 7.04, 8.002], [3.627, 7.562, 11.93], [5.799, 8.831, 5.847], [3.51, 0.397, 11.829], [2.869, 7.014, 5.82], [9.589, 0.22, 14.568], [7.788, 0.97, 8.897], [6.238, 1.427, 8.686], [0.658, 9.84, 6.27], [8.324, 4.502, 10.113], [2.009, 0.063, 5.715], [0.165, 6.217, 10.31], [0.725, 9.852, 7.879], [7.917, 0.461, 10.386], [8.997, 2.225, 17.679], [3.978, 0.544, 7.503], [3.627, 3.347, 6.128], [10.329, 7.574, 11.246], [1.539, 0.61, 9.934], [5.976, 8.555, 7.44], [4.214, 4.76, 5.529], [7.401, 4.099, 7.639], [10.365, 8.863, 10.2], [2.898, 8.848, 14.422], [4.043, 2.044, 9.895], [7.483, 4.37, 14.876], [1.257, 5.932, 9.155], [7.723, 1.334, 11.78], [2.041, 4.946, 12.898], [1.116, 9.586, 9.44], [8.106, 5.585, 13.931], [4.566, 9.791, 5.364], [4.319, 6.324, 6.024], [7.206, 0.251, 12.866], [2.722, 6.062, 9.859], [6.47, 3.92, 22.075], [9.057, 2.167, 23.174], [3.807, 9.169, 23.167], [2.181, 4.109, 18.164], [9.059, 9.166, 23.171], [7.91, 0.42, 23.599], [5.061, 5.668, 21.591], [2.339, 5.669, 21.786], [1.223, 3.92, 22.078], [4.689, 5.735, 19.518], [0.587, 5.23, 17.73], [-0.266, 2.15, 19.417], [9.056, 5.666, 23.173], [5.101, 3.923, 23.55], [8.521, 8.816, 18.304], [1.041, 4.0, 19.964], [-0.15, 7.422, 23.54], [6.247, 7.34, 19.824], [6.384, 2.203, 18.04], [1.223, 7.42, 22.07], [3.756, 7.488, 19.744], [7.909, 3.92, 23.602], [3.725, 0.657, 19.241], [-0.15, 3.915, 23.548], [8.462, 6.008, 18.565], [1.042, 0.343, 19.864], [4.704, 5.376, 16.229], [2.155, 0.329, 17.903], [0.574, 2.904, 15.384], [6.472, 7.415, 22.072], [8.093, 2.942, 14.425], [2.336, 2.172, 21.79], [6.202, 0.416, 19.963], [3.858, 6.577, 14.977], [6.771, 7.998, 13.306], [-0.188, 2.162, 21.592], [5.046, 2.201, 19.553], [7.591, 5.666, 21.78], [5.579, 9.729, 14.932], [5.058, 2.178, 21.59], [6.474, 0.42, 22.072], [2.336, 9.17, 21.778], [10.215, 9.262, 19.346], [5.099, 0.421, 23.539], [7.474, 0.327, 18.232], [4.646, 9.219, 19.414], [7.91, 7.413, 23.599], [9.03, 3.799, 19.688], [7.586, 2.171, 21.785], [2.66, 7.423, 23.597], [3.435, 9.236, 17.579], [3.807, 2.171, 23.176], [0.49, 7.437, 19.853], [1.221, 0.419, 22.072], [0.586, 9.644, 17.558], [2.66, 0.418, 23.598], [6.006, 5.315, 17.941], [-0.191, 9.171, 21.586], [5.101, 7.42, 23.543], [7.082, 7.393, 18.026], [7.607, 3.929, 18.285], [2.659, 3.923, 23.607], [3.808, 5.67, 23.176], [10.179, 5.602, 19.476], [5.059, 9.165, 21.583], [6.051, 9.292, 17.965], [3.002, 3.641, 16.285], [3.745, 3.765, 19.457], [-0.184, 5.665, 21.593], [1.311, 2.235, 18.098], [-0.15, 0.415, 23.546], [7.583, 9.167, 21.79], [2.799, 2.599, 13.899], [7.745, 0.385, 16.246], [4.868, 9.401, 12.709], [7.606, 9.726, 14.511], [2.343, 6.945, 13.57], [6.347, 2.228, 11.504], [5.895, 4.359, 15.012], [9.002, 0.49, 19.579], [4.295, 8.586, 15.833], [0.561, 9.067, 15.133], [9.241, 1.828, 15.584], [6.291, 3.914, 19.994], [-0.148, 5.219, 15.6], [3.448, 5.694, 17.835], [8.926, 7.237, 11.98], [8.186, 4.57, 16.349], [10.062, 3.512, 10.754], [8.885, 8.05, 14.597], [5.801, 7.191, 16.417], [0.989, 6.88, 14.964]]}, "run_times": ["melt and quench of 2 cells with the learned potential PET-MAD, 64 runs (164 atoms): 1,963 to 5,732 s each on 4 vCPUs (AMD EPYC, Intel Xeon).", "r²SCAN relaxation, 127 runs (164 atoms): 104 to 916 s each on 16 vCPUs (AMD EPYC, Intel Xeon).", "HSE06 single point, 4 runs (164 atoms): 477 to 692 s each on 16 vCPUs (AMD EPYC, Intel Xeon)."]}